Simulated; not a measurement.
{"formula": "Mg2InVO6", "space_group": "R3", "property": "dielectric response", "method": {"name": "r²SCAN perturbation theory, at 0 K", "program": "dft", "known_error": "In our tests against measurements, in r²SCAN, electronic permittivities over 5, in transition metals' compounds, were typically 16% too high (12 crystals), and static ones under 20 in those compounds were 13% off (10, mostly measured at room temperature)."}, "notes": ["The indices and the reflectance, at normal incidence, hold well below the gap and above the vibrations, and the polarisability is by Clausius and Mossotti's relation. A single permittivity is a mean over directions, and the single index and the reflectance follow from the mean electronic permittivity. The principal indices are listed lowest first, and the birefringence is their spread.", "Tensors have x along a and y in the plane of a and b, and a Born tensor is that of the atom at its site's listed position, with a row for each direction of the field. An element's sites are numbered in the structure's order.", "The listed frequencies are harmonic, at Γ and transverse, with each degenerate set given once. Stability away from Γ wasn't calculated.", "The static permittivity is for a cell that keeps its shape, so it leaves out any part from a piezoelectric strain.", "The remaining notes are on the crystal's structure and ground state.", "In our tests on thirteen oxides of pentavalent V, the gap in r²SCAN was from 13% narrower than the measured one to 30% wider, and more often wider."], "caution": "Some of these results are doubtful; see the notes after them.", "values": {"static_permittivity": 19.1, "electronic_permittivity": 5.04, "ionic_permittivity": 14.0, "refractive_index": 2.25, "principal_refractive_indices": [2.204, 2.267, 2.267], "birefringence": 0.063, "reflectance_below_the_gap": 0.147, "electronic_polarisability_Å3_per_formula_unit": 14.6, "static_permittivity_tensor": [[18.2, 0, 0], [0, 18.2, 0], [0, 0, 20.8]], "electronic_permittivity_tensor": [[5.14, 0, 0], [0, 5.14, 0], [0, 0, 4.86]], "born_charges_e": [{"site": "Mg1", "mean": 2.23, "tensor": [[2.06, 0.49, 0], [-0.49, 2.06, 0], [0, 0, 2.55]]}, {"site": "Mg2", "mean": 2.06, "tensor": [[2.38, -0.25, 0], [0.25, 2.38, 0], [0, 0, 1.4]]}, {"site": "In", "mean": 3.83, "tensor": [[3.8, -0.79, 0], [0.79, 3.8, 0], [0, 0, 3.88]]}, {"site": "V", "mean": 5.71, "tensor": [[6.11, 0.82, 0], [-0.82, 6.11, 0], [0, 0, 4.91]]}, {"site": "O1", "mean": -2.35, "tensor": [[-2.32, -1.13, 0.67], [-1.02, -2.7, 0.86], [0.83, 1.1, -2.03]]}, {"site": "O2", "mean": -2.25, "tensor": [[-1.96, 0.37, 0.19], [0.44, -2.58, -0.9], [0.14, -0.81, -2.22]]}], "infrared_active_frequencies_cm-1": [147, 194, 261, 265, 286, 308, 313, 346, 365, 417, 432, 438, 474, 570, 575, 591, 639, 742], "permittivity_that_each_adds": [2.4, 1.96, 2.16, 0.45, 0.04, 0.36, 1.35, 0.74, 0.46, 0.11, 0.78, 0.0, 1.69, 0.48, 0.89, 0.04, 0.1, 0.03], "other_optical_frequencies_cm-1": [], "highest_polar_longitudinal_frequency_cm-1": 772}, "structure": {"cell": {"a": 5.16, "c": 13.819}, "sites": [["Mg", "3a", 0, 0, 0], ["Mg", "3a", 0, 0, 0.4955], ["In", "3a", 0, 0, 0.7158], ["V", "3a", 0, 0, 0.2069], ["O", "9b", 0.0104, 0.3711, 0.9304], ["O", "9b", 0.0117, 0.7209, 0.1054]], "relaxed_in": "r²SCAN", "starting_structure": "a calculated one from the Alexandria database"}, "ground_state": {"method": "r²SCAN", "program": "dft", "energy_above_hull_meV_per_atom": 102, "magnetic_order": "none"}, "notes_on_the_results": {"notes": ["The k-mesh may be coarse for the vibrations. It wasn't refined further, since a small error in their forces would change the static permittivity by under 4%.", "Of the 14.0 that the ions add to the mean permittivity, 2.40 comes from the vibration at 147 cm⁻¹ (kinetic energy 56% In and 31% O), 2.16 from that at 261 cm⁻¹ (65% O and 25% V) and 1.96 from that at 194 cm⁻¹ (45% In, 39% O and 14% V). The polar vibrations' mean frequency, weighted by what each adds and taken over inverse squares, is 239 cm⁻¹.", "The lowest optical vibration's kinetic energy is 56% In and 31% O, and the highest one's 98% O."]}, "run_times": {"this_property": ["r²SCAN DFPT Γ-point phonons, permittivity and Born charges with their ground state (10 atoms, 162 k-points, further k-points of its own for the field's response): 28 s on 16 vCPUs (Intel Xeon)."]}}